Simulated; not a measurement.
{"formula": "PdPt5", "space_group": "Cmmm", "property": "optical response and colour of a metal", "method": {"name": "r²SCAN", "program": "dft", "known_error": "In our tests on 21 metals, its reflectance near 633 nm missed the measured one by 4 percentage points in the median, but by 19 to 28 in copper, TiN and AuAl₂, and in an earlier test by 38 in VN."}, "notes": ["The spectrum is that of independent particles, without local fields or spin–orbit coupling. The free electrons' damping isn't calculated, but taken as 0.1 eV. The transitions between bands are smeared by 0.1 eV, and their lifetimes, which would smooth peaks and dips, are left out.", "A reflectance is a flat surface's at normal incidence, and the colour is that of its mirror reflection in daylight. They and ε are means over polarisations. The film is free-standing and has that mean ε, and the sunlight is AM1.5G. The sphere is far smaller than the wavelength, and a value for a range is a mean over photon energy.", "The lowest plasmon is taken as the first energy at which ε₁ rises through zero with an ε₂ under 2, or under 5 if that zero is sharp. The strongest peak of energy loss can lie far higher. Over 8 eV ε₁ often grazes zero, so the plasmon can be many eV wide, and another zero could have counted. Its energy hasn't been tested against measurement."], "values": {"unscreened_plasma_energy_of_free_electrons_eV": 8.43, "least_unscreened_plasma_energy_over_polarisations_eV": 7.53, "polarisation_of_plasmon_and_onset": "along c", "lowest_plasmon_eV": 22.96, "interband_onset_eV": null, "reflectance_percent": {"450 nm": 74, "550 nm": 78, "633 nm": 82, "650 nm": 83}, "permittivity_at_633_nm": {"ε1": -26, "ε2": 17}, "interband_ε2": {"0.5 eV": 109, "0.75 eV": 54, "1 eV": 38, "1.25 eV": 28, "1.5 eV": 23, "2 eV": 15, "3 eV": 8.4, "5 eV": 4.8}, "plasmonic_quality_−ε1/ε2_at_633_nm": 1.6, "colour_CIELAB": {"L*": 91, "a*": 1, "b*": 4, "C*": 4}, "sunlight_absorbed_by_an_opaque_piece_percent": 16, "daylight_through_a_10_nm_film_percent": 20, "width_of_hyperbolic_range_eV": 0.0, "absorption_of_a_small_sphere_in_water_um2_per_um3": {"400 to 700 nm": 11, "700 to 1350 nm": 1.4}, "mean_interband_ε2_from_800_to_2500_nm": 43}, "structure": {"cell": {"a": 4.76, "b": 14.283, "c": 2.72}, "sites": [["Pd", "2a", 0, 0, 0], ["Pt", "2c", 0.5, 0, 0.5], ["Pt", "4i", 0, 0.3359, 0], ["Pt", "4j", 0, 0.1678, 0.5]], "relaxed_in": "r²SCAN", "starting_structure": "a calculated one from the Alexandria database"}, "ground_state": {"method": "r²SCAN", "program": "dft", "energy_above_hull_meV_per_atom": 16, "magnetic_order": "none"}, "notes_on_the_results": {"notes": ["The free electrons' plasma energy is 8.43 eV (8.6 along a, 7.5 along b and 9.1 along c). The plasmon is given for light polarised along c, where the crystal conducts best. That polarisation's ε₁ first rises through zero at 7.48 eV, but with an ε₂ of 3.4 that is too damped to count as a plasmon. With such a loss a zero counts only if its width is under a fifth of its energy, and this one's width is 3.97 eV. The lowest zero that is sharp, or has little loss, is the plasmon at 22.96 eV.", "For light polarised along c, the ε₂ of the transitions between bands is already over 1 at 0.3 eV, the lowest energy that is looked at, so no onset is given. A clear window, in which it stays under 1 just above the plasmon, is looked for only where the plasmon lies under 5 eV.", "At 633 nm, depending on the polarisation, it reflects 80% along a, 81% along b and 85% along c, a contrast of 5 points.", "The absorption of a small sphere of it in water has no strong, clear peak between 0.5 and 5 eV, but rises to 104 μm² per μm³ by 5 eV. The sphere's plasmon needs ε₁ near −3.5 and a small ε₂.", "From 7.35 eV to 7.47 eV, ε₁ is negative for one polarisation and positive for another. But to count as hyperbolic it has to be larger in size than ε₂ in both, and no such range is 0.05 eV wide. Within that stretch it comes nearest at 7.42 eV, where ε is 0.10 + 3.3i along a, 0.05 + 3.3i along b and −0.09 + 3.4i along c."]}, "run_times": {"this_property": ["r²SCAN single point with independent-particle optics (6 atoms, 594 k-points, 297-point k-mesh for the optics, 117 bands, k·p interpolation between the k-points): 2.4 min on 4 vCPUs (Intel Xeon)."]}}